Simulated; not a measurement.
{"formula": "Zn2TaN3", "space_group": "Cmc2_1", "property": "point defect", "of": {"defect": "Li on Zn's site"}, "method": {"name": "HSE06 supercell at one k-point, with the atoms held where r²SCAN left them after a search in PBEsol, and corrected for its size", "program": "VASP 6.6.1, with our DFT code for the band gap and the permittivities, and pydefect 0.10.1 for the correction", "known_error": "Only two deep acceptors' levels were checked, which were 0.06 and 0.13 eV deeper than measured; it binds localised holes less deeply than our study in r²SCAN, by up to 2 eV in the widest gaps."}, "notes": ["Charges from +1 to −1 were calculated, in a supercell of 72 atoms whose images lie 9.8 Å apart. There, at one mean-value k-point, away from Γ, VASP relaxed eight defect structures with PBEsol, and then, with r²SCAN, the best at each charge that the defect held. A relaxation stops, often at its first step in the second functional, once it is predicted to gain under 4 meV more in the first or 8 meV in the second, and that gain is counted. One that runs out of steps may have up to 50 meV left. The size correction (after Kumagai and Oba) uses a static permittivity of 11.3 to 12.6 by axis.", "Only the nearest neighbours are listed, so longer bonds may be left out.", "The remaining notes are on the crystal's structure and ground state.", "The gap in r²SCAN is typically 20 to 30% too narrow, by our tests."], "caution": "Some of these results are doubtful; see the notes after them.", "values": {"host_band_gap_eV": 3.5, "stable_charges": [0, -1], "further_charges_may_be_stable": true, "transition_levels": [{"charges": "0/-1", "above_valence_band_eV": null, "below_conduction_band_eV": null}]}, "structure": {"cell": {"a": 9.798, "b": 5.733, "c": 5.376}, "sites": [["Zn", "8b", 0.1721, 0.1616, 0], ["Ta", "4a", 0, 0.3298, 0.4902], ["N", "4a", 0, 0.3462, 0.8588], ["N", "8b", 0.1596, 0.1699, 0.3776]], "relaxed_in": "r²SCAN", "starting_structure": "a calculated one from the Materials Project"}, "ground_state": {"method": "r²SCAN", "program": "our DFT code", "energy_above_hull_meV_per_atom": 0, "magnetic_order": "none"}, "notes_on_the_results": {"notes": ["VASP then ran HSE06 on two of the defect's structures and on the perfect cell, with the atoms held. Those are the states that were stable in r²SCAN or might become so, and the hybrid hasn't tested any other charge. The valence-band top is the perfect cell's highest level, moved by r²SCAN's step from its k-point to the true top, and the gap of 3.5 eV is HSE06's by our DFT code. These values leave out spin–orbit coupling, which narrows the ground state's gap by 0.04 eV.", "As the Fermi level rises through the gap, the defect's charge goes from 0 to −1. (0/−1) isn't settled: at a charge of 0, the study in r²SCAN, with self-interaction taken out, traps its hole, and the hybrid binds it less than that study does, and by under 0.6 eV if at all, on a structure from that study. It isn't known whether the defect can turn positive.", "Counting from the valence-band top, the study from r²SCAN's energies, in the same gap, has (0/−1) at 0.36 eV. That study's energy at a charge of 0 isn't plain r²SCAN's, whose self-interaction tends to spread a carrier. The trapped hole's energy is taken from its orbital, as calculated in the same structure without that carrier.", "At a charge of −1, it has 4 N at 2.07 to 2.18 Å, where Zn had 4 N at 2.01 to 2.13 Å.", "With self-interaction taken out, the study in r²SCAN traps a hole 0.36 eV from the valence-band top, at a charge of 0. Methods can differ by half an eV or more on such a carrier, even on one structure.", "These further numbers aren't settled. A state at a charge of 0 isn't counted, since a carrier is bound less than in r²SCAN with its self-interaction taken out. If it is counted, then by HSE06's own states, at 0 and −1, (0/−1) lies 0.28 eV above the valence-band top. The energy of so spread a hole depends on the cell. At its one k-point, the perfect crystal's highest filled level lies 0.11 eV below the valence-band top, and the hole gains up to 0.14 eV by exchange with itself.", "No starting structure put a second hole into the first one's distortion, so a state with two may lie lower than any here, which would deepen its level or add one.", "HSE06 often makes so wide a gap too narrow, by a few tenths of an eV or, in the widest, by over 2 eV, so levels may lie further from one edge or both than is given, and one just inside the true gap may be missed."]}, "run_times": {"this_property": ["Our DFT code, r²SCAN single point (12 atoms, 72 k-points): 10 s on 4 vCPUs (AMD EPYC).", "Our DFT code, HSE06 single point with band energies (12 atoms, 64 k-points, bands at 2 k-points): 38 s on 16 vCPUs (AMD EPYC).", "Our DFT code, r²SCAN single point with band energies (12 atoms, 126 k-points, bands at 4 k-points): 13 s on 4 vCPUs (AMD EPYC).", "Our DFT code, r²SCAN DFPT Γ-point phonons, permittivity and Born charges with their ground state (12 atoms, 90 k-points, further k-points of its own for the field's response): 39 s on 16 vCPUs (Intel Xeon).", "pydefect, finite-size charge corrections, 14 runs: 2 to 3 s each on 4 vCPUs (AMD EPYC), summing to 30 s.", "Its runs, timed or not, include those on the perfect crystal, and the semilocal search for the defect's structures."]}}